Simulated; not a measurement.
{"series": "on bare GaAs(110): MMe₃ dissociates at its bond to Me", "what_changes": "the central atom M", "about": "These values are gathered from the members' own records, and the series may have further members that aren't given here. A pair of members is compared in the methods that have both. The methods disagree on it if two put it in opposite orders, each by more than any stated margin, and it's otherwise too close to tell if one is within that margin. Signs are counted likewise. A percentage is null where the mean size is within the margin. Agreement between methods doesn't show that they're right.", "quantities": [{"quantity": "the adsorption energy, in eV", "methods_and_checks": ["Plane-wave PAW DFT on slabs in the DFT code, with no zero-point terms. A learned potential proposed the structures, r²SCAN+rVV10 converged them, and any other method is a single point on those. This sort of step missed our check against measurements. Against 2 measured activation energies of water's and methanol's sticking on Si(001), with zero-point terms added, r²SCAN+rVV10 was off by 0.45 eV on average (123% of their mean size), and too low in each. On the same structures the error was 0.27 eV (74%) in HSE06-D3(BJ), 0.33 eV (92%) in rev-vdW-DF2, 0.15 eV (40%) in RPBE. An apparent activation energy of sticking is only a rough measure of the saddle's energy from the gas. No precursor was checked. RPBE has no dispersion term, so can put a state that dispersion binds, as it does a large adsorbed molecule, far too high. The methods' agreement is therefore also counted without it."], "members": [{"member": "Al (monomer)", "r²SCAN+rVV10": -1.24, "HSE06-D3(BJ)": -1.42, "rev-vdW-DF2": -0.95, "RPBE": -0.01, "ωB97M-V": -1.22}, {"member": "In", "note": "Its own record lists a doubt. A deeper minimum, in which a bond had already parted, isn't counted.", "r²SCAN+rVV10": -1.16, "HSE06-D3(BJ)": -1.32, "rev-vdW-DF2": -0.87, "RPBE": 0.17, "ωB97M-V": -1.1}], "agreement": {"margin": 0.03, "all methods but RPBE": {"on_each_member's_sign": {"agree": 2, "disagree": 0}, "on_each_pair's_order": {"agree": 1, "disagree": 0}}, "all methods": {"on_each_member's_sign": {"agree": 0, "disagree": 1, "too_close_to_tell": 1}, "on_each_pair's_order": {"agree": 1, "disagree": 0}}, "HSE06-D3(BJ) against r²SCAN+rVV10": {"on_each_member's_sign": {"agree": 2, "disagree": 0}, "on_each_pair's_order": {"agree": 1, "disagree": 0}, "mean_difference": -0.17, "mean_absolute_difference_as_percent_of_the_mean_size": 14.2, "mean_absolute_difference_in_changes_between_members_as_percent_of_their_mean_size": 25.0}, "rev-vdW-DF2 against r²SCAN+rVV10": {"on_each_member's_sign": {"agree": 2, "disagree": 0}, "on_each_pair's_order": {"agree": 1, "disagree": 0}, "mean_difference": 0.29, "mean_absolute_difference_as_percent_of_the_mean_size": 24.2, "mean_absolute_difference_in_changes_between_members_as_percent_of_their_mean_size": 0.0}, "ωB97M-V against r²SCAN+rVV10": {"on_each_member's_sign": {"agree": 2, "disagree": 0}, "on_each_pair's_order": {"agree": 1, "disagree": 0}, "mean_difference": 0.04, "mean_absolute_difference_as_percent_of_the_mean_size": 3.3, "mean_absolute_difference_in_changes_between_members_as_percent_of_their_mean_size": 50.0}, "RPBE against r²SCAN+rVV10": {"on_each_member's_sign": {"agree": 0, "disagree": 1, "too_close_to_tell": 1}, "on_each_pair's_order": {"agree": 1, "disagree": 0}, "mean_difference": 1.28, "mean_absolute_difference_as_percent_of_the_mean_size": 106.7, "mean_absolute_difference_in_changes_between_members_as_percent_of_their_mean_size": 125.0}}}, {"quantity": "the reaction energy, in eV", "methods_and_checks": ["Plane-wave PAW DFT on slabs in the DFT code, with no zero-point terms. A learned potential proposed the structures, r²SCAN+rVV10 converged them, and any other method is a single point on those. This sort of step missed our check against measurements. Against 2 measured activation energies of water's and methanol's sticking on Si(001), with zero-point terms added, r²SCAN+rVV10 was off by 0.45 eV on average (123% of their mean size), and too low in each. On the same structures the error was 0.27 eV (74%) in HSE06-D3(BJ), 0.33 eV (92%) in rev-vdW-DF2, 0.15 eV (40%) in RPBE. An apparent activation energy of sticking is only a rough measure of the saddle's energy from the gas. No precursor was checked. RPBE has no dispersion term, so can put a state that dispersion binds, as it does a large adsorbed molecule, far too high. The methods' agreement is therefore also counted without it."], "members": [{"member": "Al (monomer)", "r²SCAN+rVV10": -1.42, "HSE06-D3(BJ)": -1.65, "rev-vdW-DF2": -1.13, "RPBE": -0.26, "ωB97M-V": -1.41}, {"member": "In", "note": "Its own record lists a doubt. A deeper minimum, in which a bond had already parted, isn't counted.", "r²SCAN+rVV10": -1.81, "HSE06-D3(BJ)": -2.03, "rev-vdW-DF2": -1.49, "RPBE": -0.37, "ωB97M-V": -1.85}], "agreement": {"margin": 0.03, "all methods but RPBE": {"on_each_member's_sign": {"agree": 2, "disagree": 0}, "on_each_pair's_order": {"agree": 1, "disagree": 0}}, "all methods": {"on_each_member's_sign": {"agree": 2, "disagree": 0}, "on_each_pair's_order": {"agree": 1, "disagree": 0}}, "HSE06-D3(BJ) against r²SCAN+rVV10": {"on_each_member's_sign": {"agree": 2, "disagree": 0}, "on_each_pair's_order": {"agree": 1, "disagree": 0}, "mean_difference": -0.225, "mean_absolute_difference_as_percent_of_the_mean_size": 13.9, "mean_absolute_difference_in_changes_between_members_as_percent_of_their_mean_size": 2.6}, "rev-vdW-DF2 against r²SCAN+rVV10": {"on_each_member's_sign": {"agree": 2, "disagree": 0}, "on_each_pair's_order": {"agree": 1, "disagree": 0}, "mean_difference": 0.305, "mean_absolute_difference_as_percent_of_the_mean_size": 18.9, "mean_absolute_difference_in_changes_between_members_as_percent_of_their_mean_size": 7.7}, "ωB97M-V against r²SCAN+rVV10": {"on_each_member's_sign": {"agree": 2, "disagree": 0}, "on_each_pair's_order": {"agree": 1, "disagree": 0}, "mean_difference": -0.015, "mean_absolute_difference_as_percent_of_the_mean_size": 1.5, "mean_absolute_difference_in_changes_between_members_as_percent_of_their_mean_size": 12.8}, "RPBE against r²SCAN+rVV10": {"on_each_member's_sign": {"agree": 2, "disagree": 0}, "on_each_pair's_order": {"agree": 1, "disagree": 0}, "mean_difference": 1.3, "mean_absolute_difference_as_percent_of_the_mean_size": 80.5, "mean_absolute_difference_in_changes_between_members_as_percent_of_their_mean_size": 71.8}}}]}